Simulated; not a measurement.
{"formula": "TeO2", "space_group": "P2_12_12_1", "property": "electric field gradients and quadrupole couplings", "method": {"name": "r²SCAN", "program": "dft", "known_error": "In our tests on 74 crystals, 83 quadrupole couplings of various elements lay typically 10% from the measured ones, and within 25% four times in five, though small ones can be far off."}, "notes": ["The gradients are for atoms at rest. Vzz is the tensor's principal value of largest size. A coupling is the size of eQVzz/h, for the isotope's tabulated quadrupole moment Q (Stone, IAEA, INDC(NDS)-0833, 2021). A site's number counts its element's sites in the structure's order.", "Spin–orbit coupling is left out, which can move the gradients at and beside Te. In our tests it moved some heavy elements' by next to nothing, and Bi's in Bi₂Se₃ by over half.", "The remaining notes are on the crystal's structure and ground state.", "The gap in r²SCAN is typically 20 to 30% too narrow, by our tests.", "With spin–orbit coupling a gap in r²SCAN is usually too narrow, so it needn't be nearer the real one than the gap without."], "values": {"sites": {"Te": {"Vzz_1e21_V_per_m2": -51.4, "asymmetry": 0.44}, "O1": {"Vzz_1e21_V_per_m2": 12.6, "asymmetry": 0.48, "Vzz_axis": "at 13° to its shortest bond (to Te)", "isotope": "17O", "quadrupole_coupling_size_MHz": 7.83, "highest_NQR_line_MHz": 2.26}, "O2": {"Vzz_1e21_V_per_m2": 11.8, "asymmetry": 0.44, "Vzz_axis": "at 17° to its shortest bond (to Te)", "isotope": "17O", "quadrupole_coupling_size_MHz": 7.3, "highest_NQR_line_MHz": 2.11}}}, "structure": {"cell": {"a": 4.433, "b": 4.884, "c": 8.785}, "sites": [["Te", "4a", 0.1186, 0.0322, 0.3975], ["O", "4a", 0.1709, 0.2465, 0.2246], ["O", "4a", 0.2253, 0.3572, 0.5397]], "relaxed_in": "r²SCAN", "starting_structure": "a measured one from the Crystallography Open Database"}, "ground_state": {"method": "r²SCAN", "program": "dft", "energy_above_hull_meV_per_atom": 0, "magnetic_order": "none"}, "notes_on_the_results": {"notes": ["By Löwdin's projections, O1's p orbital along the axis of Vzz holds 1.44 electrons, and the two across it 1.81 each on average; O2's p orbital along the axis of Vzz holds 1.46 electrons, and the two across it 1.80 each on average. These counts move charge from anions to cations, so they compare only between sites with like neighbours, and to about 0.03 electron. They can explain a change of tens of percent in a gradient, but no smaller one."]}, "run_times": {"this_property": ["r²SCAN single point with electric field gradients (12 atoms, 216 k-points): 22 s on 4 vCPUs (AMD EPYC).", "r²SCAN single point (12 atoms, 216 k-points): 11 s on 4 vCPUs (AMD EPYC).", "Together these used 2.2 vCPU-minutes."]}}